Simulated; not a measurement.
{"formula": "LiTl2RhCl6", "space_group": "P-3m1", "property": "refractive index and optical absorption", "method": {"name": "r²SCAN+rVV10 by independent particles, moved to HSE06's gap, without excitons, local fields, phonons or spin–orbit coupling", "program": "dft", "known_error": "In our tests on 54 crystals with direct gaps over 1.2 eV, it missed the refractive index measured below the gap by 3% on average, while Abbe numbers were about a quarter too high, and absorption near the edge was often only half the measured."}, "notes": ["If p, d or f levels of Tl form a band edge, spin–orbit coupling mixes them, which can brighten a weak or forbidden transition, though not one that parity forbids, and can shrink the spread between polarisations.", "If this gap lies between the filled and the empty d levels of Rh, excitations within that shell can absorb light far below it.", "The onsets share the error of HSE06's gap. In our tests on 13 compounds of Ru, Rh or Os without moments, to which it gave under 2.3 eV, HSE06's gap was always wider than the measured one, by 0.35 eV on average.", "In our tests on five halides of Tl or Pb, HSE06's gap with the coupling was 0.4 to 1.0 eV narrower than the measured one.", "The remaining notes are on the crystal's structure and ground state.", "In our tests on compounds of Rh, Ir, Pd, Pt or Au with oxygen or a halogen, the gap in r²SCAN+rVV10 was typically 30 to 50% narrower than HSE06's, which may itself be too wide."], "values": {"refractive_index_at_long_wavelengths": 2.06, "electronic_permittivity": 4.25, "refractive_index_at_589_nm": 2.13, "refractive_index_at_589_nm_by_polarisation": {"across c": 2.14, "along c": 2.11}, "birefringence_at_long_wavelengths": 0.027, "birefringence_at_589_nm": 0.028, "abbe_number": 20, "onset_of_direct_absorption_at_1_per_μm_eV": 3.25, "onset_above_band_gap_eV": 0.21, "onset_of_direct_absorption_at_10_per_μm_eV": 4.54, "direct_absorption_at_589_nm_per_μm": 0, "efficiency_of_an_ideal_solar_cell_0.5_μm_thick_by_direct_absorption_percent": 2.4}, "structure": {"cell": {"a": 6.807, "c": 5.9}, "sites": [["Li", "1a", 0, 0, 0], ["Tl", "2d", "1/3", "2/3", 0.2853], ["Rh", "1b", 0, 0, 0.5], ["Cl", "6i", 0.1624, 0.8376, 0.7303]], "relaxed_in": "r²SCAN+rVV10", "starting_structure": "a calculated one, made by putting other elements into a structure from the Materials Project or the Crystallography Open Database and relaxing it with the learned potential PET-OMat"}, "ground_state": {"method": "r²SCAN+rVV10", "program": "dft", "energy_above_hull_meV_per_atom": 0, "magnetic_order": "none"}, "notes_on_the_results": {"notes": ["Every transition is moved up by 1.20 eV, which makes the least direct gap 3.15 eV, as in HSE06. The band gap in HSE06 is 3.04 eV, and without phonons nothing is absorbed between the two.", "The transition across r²SCAN+rVV10's least direct gap, at M, is forbidden or nearly so: its Kane energy 2|p|²/m is under 0.01 eV. The first transition at that point whose mean Kane energy is 1 eV or more lies 2.74 eV higher.", "Some polarisation reaches 1 per μm at 3.16 eV, and at 3.28 eV all of them do, a spread of 0.12 eV. By axis, it is first reached at 3.28 eV across c and 3.16 eV along c.", "Up to 10 eV, the mean ε₂, smoothed by 0.1 eV, has peaks of 0.37 at 3.4 eV, 4.5 at 5.1 eV, 6.6 at 6.9 eV and 4.7 at 8.1 eV.", "Sunlight (AM1.5G) offers 1.6 mA/cm² above the band gap of 3.04 eV, of which a film 500 nm thick on a mirror, with no reflection at its front, absorbs 1.0 by direct transitions. With only the radiative loss of a perfect absorber with that gap, a film's efficiency would be 2.4%.", "Spin–orbit coupling, which is left out, narrows the band gap by 0.06 eV, but hardly changes the least direct one."]}, "run_times": {"this_property": ["HSE06 single point with band energies (10 atoms, 48 k-points, bands at 1 k-point): 11 s on 16 vCPUs (AMD EPYC).", "r²SCAN+rVV10 single point with independent-particle optics (10 atoms, 80 k-points, 94 bands, k·p interpolation between the k-points): 39 s on 4 vCPUs (Intel Xeon).", "r²SCAN+rVV10 single point with independent-particle optics (10 atoms, 80 k-points, 1 k-point for the optics, 23 empty bands): 31 s on 4 vCPUs (Intel Xeon).", "Together these used 7.6 vCPU-minutes."]}}